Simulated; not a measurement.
{"formula": "Rb2MnBr4", "space_group": "I4/mmm", "property": "relaxed structure and formation energy", "method": {"name": "r²SCAN+U+rVV10 (U = 1.7 eV on Mn)", "program": "dft", "known_error": "On oxides and halides with a U in our tests, it missed measured formation enthalpies by 0.03 eV per atom and volumes by 2% on average. Its competing phases and elements may have used any of our builds. Put on one zero, their energies agreed within 0.13 meV per atom in nine of ten, but about one magnetic run in fifty ended in another state."}, "notes": ["A learned potential took the relaxation's first steps, and DFT finished it. No distortion of lower symmetry was looked for, except any that an order of spins or orbitals brings, so the crystal may be unstable against one.", "The hull is built from a list of measured and predicted phases of these elements, in the same method. Most of those were relaxed by a learned potential and then loosely by DFT, which in a few left the potential's cell as it was.", "The energies of the metals with a U, and of O₂, F₂ and Cl₂, each have a shift that is fitted to measured formation enthalpies.", "A label such as Br1 counts that element's sites, in the structure's order.", "The formation energy is relative to bcc Rb, Mn's fitted energy and solid Br₂.", "Its gap is called direct or indirect in the zone of the magnetic cell, which is twice as large as the crystal's primitive cell and folds its bands.", "In our tests on five chlorides and bromides, the gap in r²SCAN with a U was up to 1.5 eV too narrow.", "r²SCAN+U+rVV10 can choose the wrong magnetic order, or give one to a crystal that really has none."], "values": {"formation_energy_eV_per_atom": -1.694, "energy_above_hull_meV_per_atom": 10, "band_gap_eV": 3.99, "gap_is_direct": false, "least_direct_gap_eV": 4.23, "density_g_per_cm3": 3.82, "volume_Å3_per_atom": 33.92, "magnetic_order": "antiferromagnetic", "kind_of_order_is_decided_in_this_method": true, "net_moment_μB_per_formula_unit": 0.0, "dimensions_of_bonding": 3, "is_polar": false, "nearest_neighbours_Å": {"Mn–Br": 2.65, "Rb–Br": 3.37}, "neighbours": {"Rb": "9 Br (1 at 3.37, 4 at 3.56 and 4 at 3.77 Å)", "Mn": "6 Br (4 at 2.65 and 2 at 2.69 Å) [MnBr₆ octahedron]", "Br1": "2 Mn at 2.65 Å (180° apart) and 4 Rb at 3.56 Å", "Br2": "1 Mn at 2.69 Å and 5 Rb (1 at 3.37 and 4 at 3.77 Å)"}, "lowest_mixture_of_other_formulas": [{"formula": "Rb4MnBr6", "space_group": "R-3c", "share_of_atoms": 0.524, "formation_energy_eV_per_atom": -1.812, "structure_is_by_analogy": true}, {"formula": "RbMnBr3", "space_group": "Pnma", "share_of_atoms": 0.476, "formation_energy_eV_per_atom": -1.585, "structure_is_by_analogy": true}], "energy_above_that_mixture_meV_per_atom": 10}, "structure": {"cell": {"a": 5.307, "c": 16.857}, "sites": [["Rb", "4e", 0, 0, 0.3596], ["Mn", "2a", 0, 0, 0], ["Br", "4c", 0, 0.5, 0], ["Br", "4e", 0, 0, 0.1596]], "relaxed_in": "r²SCAN+U+rVV10 (U = 1.7 eV on Mn)", "before_relaxation": {"source": "a calculated one from the Materials Project", "space_group": "I4/mmm", "cell": {"a": 5.341, "c": 17.028}, "sites": [["Rb", "4e", 0, 0, 0.36], ["Mn", "2a", 0, 0, 0], ["Br", "4c", 0, 0.5, 0], ["Br", "4e", 0, 0, 0.1577]]}}, "notes_on_the_results": {"notes": ["Through its 6 Br, Mn shares corners with 4 Mn (Mn–Br–Mn 180°). That count leaves out Rb.", "Another structure of this formula, one from Alexandria in space group P2_1/m, lies 13 meV per atom above the crystal.", "The relaxed crystal is itself among the listed phases, one from the Materials Project, and the Materials Project or the COD lists a sample in its space group.", "Occupations of the d shells' natural orbitals, out of 1 for each spin, with U = 1.7 eV on Mn: Mn, majority 1.00 × 3, 0.99 × 2 and minority 0.11, 0.10, 0.03 × 3."]}, "run_times": {"relaxation_and_ground_state": ["r²SCAN+U+rVV10 single point, 6 runs (spin-polarised): from 9 s (7 atoms, 32 k-points, light settings) to 15 s (14 atoms, 16 k-points, light settings) on 4 vCPUs (AMD EPYC), summing to 73 s.", "r²SCAN+U+rVV10 single point, 2 runs (14 atoms, spin-polarised): 7 s (32 k-points, light settings) and 12 s (90 k-points) on 16 vCPUs (AMD EPYC).", "r²SCAN+U+rVV10 relaxation (7 atoms, 36 k-points, spin-polarised, 5 steps): 20 s on 4 vCPUs (AMD EPYC).", "r²SCAN+U+rVV10 single point with band energies, 2 runs (14 atoms, 90 k-points, spin-polarised): 14 s (bands at 32 k-points) and 20 s (bands at 47 k-points) on 16 vCPUs (AMD EPYC).", "Together these used 20 vCPU-minutes."]}}